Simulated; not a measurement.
{"formula": "MgV5Ru6", "space_group": "Immm", "property": "magnetic ground state among collinear orders", "method": {"name": "r²SCAN", "program": "our DFT code", "known_error": "On metals of V to Ni other than oxides and halides in our tests, it told rightly whether a magnet has a net moment or is an antiferromagnet in 82 of 96, made strong magnets' net moments 14% too large on average, and gave moments to 13 of 22 that have no magnetic order. Its competing phases and elements may have used any of our builds. Put on one zero, their energies agreed within 0.13 meV per atom in nine of ten, but about one magnetic run in fifty ended in another state."}, "notes": ["The moments are spins alone, and a site's is that within a sphere whose radius is about 0.4 of its atom's shortest bond.", "A label such as V1 counts that element's sites, in the structure's order.", "The polarisation is averaged over about 0.1 eV.", "Moments that are too large can reverse the polarisation's sign, as they do in iron.", "In our tests r²SCAN made most magnetic metals' net moments too large, a few by over half. A weak moment can be several times too large, and even a large one may not be real."], "caution": "Some of these results are doubtful; see the notes after them.", "values": {"magnetic_order": "ferromagnetic", "kind_of_order_is_decided_in_this_method": true, "net_moment_μB_per_formula_unit": 2.04, "magnetisation_T": 0.15, "site_moments_μB": {"V1": 0.49, "V2": 0.64, "V3": 0.43, "Ru1": -0.13, "Ru2": -0.14}, "spin_polarisation_at_fermi_level_percent": 62, "list_of_orders": [{"order": "parallel spins", "energy_meV_per_magnetic_atom": 0}, {"order": "spins opposed in none of the V1–V2 pairs at 2.98 Å, all of the V2–V3 pairs at 3.02 Å, none of the V2–V2 pairs at 4.20 Å and all at 4.26 Å (0.3 μB on V)", "energy_meV_per_magnetic_atom": 12.0}, {"order": "spins opposed in none of the V1–V2 pairs at 2.98 Å, none of the V2–V2 pairs at 4.20 Å and half at 4.26 Å (0.4 μB on only 3/5 of the V)", "energy_meV_per_magnetic_atom": 12.9}]}, "structure": {"cell": {"a": 4.245, "b": 6, "c": 12.704}, "sites": [["Mg", "2a", 0, 0, 0], ["V", "2d", 0.5, 0, 0.5], ["V", "4i", 0, 0, 0.3348], ["V", "4j", 0.5, 0, 0.1661], ["Ru", "4h", 0, 0.2452, 0.5], ["Ru", "8l", 0, 0.252, 0.1697]], "relaxed_in": "r²SCAN", "starting_structure": "a calculated one from the Alexandria database"}, "ground_state": {"method": "r²SCAN", "program": "our DFT code", "energy_above_hull_meV_per_atom": 19}, "repeats": [{"of": "relaxation and ground state", "report": ["It gave no result. It was stopped before it finished."], "run_times": {"this_calculation": ["VASP, r²SCAN single point, 8 runs (12 atoms, light settings): from 6.1 min (36 k-points, spin-polarised) to 2.3 h (144 k-points, spin-polarised) on 4 vCPUs, summing to 8.8 h.", "VASP, r²SCAN single point, 20 runs (spin-polarised): from 9.7 min (12 atoms, 192 k-points, light settings) to 5.2 h (24 atoms, 120 k-points, light settings) on 16 vCPUs, summing to 50 h.", "The learned potential PET-OMat, finite-difference Hessian to precondition DFT's relaxation, 2 runs: 9 s (12 atoms) and 9 s (24 atoms) on 4 vCPUs.", "VASP, r²SCAN relaxation (12 atoms, 135 k-points, spin-polarised, 2 steps): 15 min on 16 vCPUs (AMD EPYC).", "VASP, r²SCAN relaxation (24 atoms, 72 k-points, spin-polarised, 3 steps): 4.3 h on 32 vCPUs (AMD EPYC).", "Together these used 968 vCPU-hours."]}}], "notes_on_the_results": {"notes": ["By their coarse meshes of k-points, the list's energies can be several meV off.", "This is the lowest state found from 24 collinear starts. The list's distances and energies, per V, are from rougher runs with fewer k-points, on the structure relaxed from parallel spins. With the two compared states relaxed and with the full k-points, the best other state (spins opposed in none of the V1–V2 pairs at 2.98 Å, none of V2–V2 at 4.20 Å and all at 4.26 Å) lies 12.0 meV per V higher. The list leaves out further states, from +13.6 up."]}}